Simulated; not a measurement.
{"formula": "Ge4As2Te7", "space_group": "R-3m", "property": "band gap", "method": {"name": "HSE06, without phonons or spin–orbit coupling, but for the values that name the coupling", "program": "dft"}, "notes": ["HSE06's band edges were sought on its k-mesh, at points where the ground state's bands lie at or near their edges, and where its own levels pointed to a narrower gap. So a place that symmetry doesn't fix is usually taken from those bands, and is only rough.", "The change that spin–orbit coupling makes to the gap is from HSE06 made self-consistent with it.", "The gap with the coupling is the one to compare with measurement.", "In our tests on 16 gaps under 4 eV, HSE06 with the coupling was 0.2 eV narrower than measured on average, and it can be 1 eV narrower in an ionic crystal.", "Coordinates of k are in the reciprocal axes of the conventional cell."], "caution": "Some of these results are doubtful; see the notes after them.", "structure": {"cell": {"a": 4.141, "c": 71.065}, "sites": [["Ge", "6c", 0, 0, 0.0737], ["Ge", "6c", 0, 0, 0.3088], ["As", "6c", 0, 0, 0.4569], ["Te", "3a", 0, 0, 0], ["Te", "6c", 0, 0, 0.145], ["Te", "6c", 0, 0, 0.2358], ["Te", "6c", 0, 0, 0.3822]], "relaxed_in": "r²SCAN+rVV10", "starting_structure": "a calculated one from the Materials Project"}, "values": {"band_gap_eV": 0.32, "gap_type": "indirect", "valence_top_at": "Γ", "conduction_bottom_at": "near k = (0.07, 0.07, 0)", "least_direct_gap_eV": 0.43, "least_direct_gap_at": "Γ", "band_gap_with_spin_orbit_eV": 0.18, "gap_type_with_spin_orbit": "direct, or nearly so", "least_direct_gap_with_spin_orbit_eV": 0.18}, "ground_state": {"method": "r²SCAN+rVV10", "program": "dft", "energy_above_hull_meV_per_atom": 38, "band_gap_eV": 0.14, "band_gap_with_spin_orbit_eV": 0.0, "magnetic_order": "none"}, "notes_on_the_results": {"notes": ["At their nearest, the two edges' k-points lie 0.22 Å⁻¹ apart.", "In so narrow a gap the coupling may have inverted the bands, which this calculation doesn't check."], "on_the_method": {"known_error": "In our tests on 27 semiconductors to which it gave under 1 eV, HSE06 missed the measured gap by 0.2 eV on average."}}, "run_times": {"this_property": ["HSE06 single point with band energies, 4 runs (13 atoms): from 78 s (25 k-points, bands at 3 k-points) to 4.4 min (49 k-points, bands at 8 k-points) on 16 vCPUs, summing to 10 min.", "HSE06+SOC single point with band energies, 3 runs (13 atoms, 49 k-points): from 8.3 min to 14 min (both of those: bands at 3 k-points) on 16 vCPUs, summing to 35 min.", "Together these used 12 vCPU-hours."]}}